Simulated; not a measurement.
{"title": "the first reaction of F₂ near the Sn–Si back bond of (*Si)SnF₃, on Si(100)-(2×1), with one F on each dimer atom (after 2 F₂)", "sort": "an etchant's first reaction at a bond", "process": "chemical etching, by neutral molecules or atoms in a vacuum, with no ions, light or solvent", "equation": "the surface + F₂(g) → F (on a further Si47 and a further Si56) + F (on a further Si52), with the surface's Si47–Si56 parted", "notation": "A star marks an atom that is bound to the rest of the solid, a dot a dangling bond, and (g) one molecule or atom in the gas.", "surface": "Si(100)-(2×1), with one F on each dimer atom. Sn took the place of the reacting Si atom. The surface had already been through (*Si)₂(*SiF)SnF + F₂(g) → (*Si)₂SnF₂ + *SiF₂. Then came (*Si)₂SnF₂ + F₂(g) → (*Si)SnF₃ + *SiF. Each earlier step gave the lowest such product that a search found, whatever its barrier.", "molecules": ["F₂, fluorine"], "method": {"slab": "The slab was cut from the bulk crystal, with 7 atomic layers and an H-capped back. The lowest 2 layers and their H are held. For this record DFT relaxed all but the 32 held atoms of the slab's 84 (SnSi₅₅H₁₆F₁₂), in a periodic cell of 10.87 by 10.87 Å at 90° (1.18 nm²) that is 27.5 Å high. The cell's sides and the held atoms' places were set beforehand, with our DFT code, another plane-wave PAW code.", "dft": "Plane-wave PAW DFT in VASP 6.6.1, with a cutoff of 500 eV, a 2×2 mesh of k-points shifted from Γ by 0.5 and 0.5 of a step, Gaussian smearing of 0.01 eV and a dipole correction. Each gas is one molecule in a box, at the same cutoff. The PAW datasets are VASP's F_GW_new, H_GW, Si and Sn_d, whose projectors are applied in real space on slabs. Structures were converged on r²SCAN+rVV10's own forces, to 0.03 eV/Å unless a doubt says otherwise, by our optimiser, in which a learned potential only chooses the next point. Each energy is then a single point from a fresh start, with its total moment held at a whole number. Where a closed shell on a slab had orbitals that polarise easily, or a narrow gap, a start with opposed moments was tried too, and a triplet if that won, if the gap was narrow or, in r²SCAN+rVV10, if one atom had filled and empty levels close together. A molecule with a small gap was tried at other total moments. Other methods began from r²SCAN+rVV10's moments, and on a slab kept an open shell's total. The lowest state is given, and that search can miss a lower one. The values in HSE06-D3(BJ), rev-vdW-DF2 and RPBE are such single points on r²SCAN+rVV10's structures, and not those methods' own minima or saddles. RPBE has no dispersion term, so can put a state that dispersion binds, as it does a large adsorbed molecule, far too high. Short launches in RPBE start each run, seed its spins, and print the charges of r²SCAN+rVV10's orbitals, which they then hold still. Their energies and forces, of which VASP can warn, aren't used. HSE06's exact exchange is on VASP's coarser grid (PRECFOCK = Fast), which by an estimate puts about 1% of such cases off by 0.02 to 0.05 eV, or over 10% of a small value.", "search": "Paths were searched with the potential PET-MAD (PET-MAD-S 1.6, learned from r²SCAN without spin), with D3(BJ) added. From 3 choices of reacting atoms it relaxed 80 poses with the bonds half made, tried to climb from 16 of them to saddles, and drove the bonds from 10 other starts, and found 10 paths, repeats included. The choices were of these sorts: end on; side on. 2 of the lowest paths were then tried in DFT. The record gives one that runs downhill from the gas if there is one, and otherwise the lowest, preferring those without side reactions. A lower path, or another reaction altogether, may exist. Any barrier between the gas and the path's start wasn't searched for in DFT. Beside those counts, a second search from 40 new starts, with another learned potential, offered DFT no further path. Paths that begin after some other reaction were refused.", "zero_point_terms": "They are harmonic, from the vibrations of 7 atoms at and around the reacting bonds, with all the others held. DFT's are from central differences of 0.03 Å, which soften the turning of an X–H, so that a free H₂'s or HF's reads up to about 200i cm⁻¹. "}, "known_errors": ["Where 17 saddles from the same search were set against experiments, mostly for small molecules on silicon and metals, r²SCAN+rVV10's energy from the gas was off by 0.38 eV on average (70% of their mean size), and too low in 16. Against seven measured activation energies of eliminations from silanes, halodisilanes and germanes in the gas, r²SCAN+rVV10 with zero-point terms was off by 0.18 eV on average (8%), and missed our mark on the changes between like reactions (0.28 eV off, or about 100% of their mean size). On those molecules ωB97M-V (7%) and CCSD(T) (5%) met our marks. The highest step of one atom's removal didn't predict the measured activation energies of eight whole etches of Si and SiO₂, and missed our mark. Three of those, all by halogens or their atoms, had a stage for which no path to a stable product was found, and the other five were off by 0.8 eV on average (about 80%). These checks, and any counts of repeated searches, are from calculations in our DFT code, another code. The quickest 26 of 28 steps that were searched afresh in both codes had the same sort of outcome, though in one a search found only a part of the path. Their r²SCAN+rVV10 barriers and other energies differed by a mean 0.018 eV (under 2%), and by at most 0.05 eV but for two reaction energies (0.13 and 0.28 eV), whose searches probably found different products. The other 2 weren't compared.", "In a random 44 steps with a whole barrier, a harder search from another seed moved that by a mean 0.04 eV (3%), and lowered no highest saddle by over 0.05 eV, but in two it found only a barrier 0.3 or 0.5 eV (5 or 48%) higher. Of eight with a partial or stray path, it lowered one by 1.05 eV (75% of those barriers' mean). Of 11 with no barrier, it gave a saddle in one. ", "Energies are electronic ones, extrapolated to no smearing, with no zero-point, thermal or entropy terms and no spin–orbit coupling. They hold for this slab and coverage, and the slab's size wasn't varied for this case.", "A surface that earlier steps prepared may not be in its lowest form. ", "Only this bond was searched, so the etchant may react more easily at another. "], "doubts": ["Some of these results are doubtful; see the notes after them."], "reacting_bonds": {"mechanism_searched": "A search for the cleavage of just this bond found no path from the whole etchant and surface. So this one asked only for one F–F bond's parting beside it, and the equation tells what followed.", "how_the_search_began": "end on", "bonds_to_break": ["F85–F86"], "pairs_that_the_search_drew_together": ["Si48–F85"]}, "outcome": "No barrier was found along this path. DFT followed it downhill to the reacted state. It starts 0.17 eV below the reactants apart, with the gas's nearest atom 2.6 Å from one of the surface's. That took a rough scan of the bonds' lengths out of a shallow minimum, which rose by no more than 0.01 eV.", "values": [{"quantity": "barrier from the path's start to its end", "definition": "No saddle was found, in r²SCAN+rVV10. The other methods didn't test that.", "eV": {"r²SCAN+rVV10": 0.0}}, {"quantity": "adsorption energy", "definition": "The energy of the path's start less that of the reactants apart. It's negative where the gas binds, before it reacts. Only places near the reacting sites were searched.", "eV": {"r²SCAN+rVV10": -0.17, "HSE06-D3(BJ)": -0.04, "rev-vdW-DF2": -0.11, "RPBE": 0.14}, "agreement": "The slab's 3 methods with dispersion agree on the sign, and span 0.13 eV, or 76% of r²SCAN+rVV10's value. RPBE, without dispersion, has the opposite sign to r²SCAN+rVV10.", "zero_point_term_to_add_eV": {"r²SCAN+rVV10": 0.02}}, {"quantity": "reaction energy", "definition": "The energy of the path's end less that of the reactants apart. It's negative where the step releases energy. The product is the minimum in which this path ends, and may not be the lowest.", "eV": {"r²SCAN+rVV10": -5.85, "HSE06-D3(BJ)": -5.43, "rev-vdW-DF2": -5.5, "RPBE": -4.67}, "agreement": "The slab's 3 methods with dispersion agree on the sign, and span 0.42 eV, or 7% of r²SCAN+rVV10's value. RPBE, without dispersion, has the same sign as r²SCAN+rVV10.", "zero_point_term_to_add_eV": {"r²SCAN+rVV10": 0.06}}], "states": {"about": "All of these are r²SCAN+rVV10's, unless a key names another method. An atom's number is its place in the cell, and a bonded neighbour is any atom within about 1.3 times the sum of the covalent radii, which at a saddle can be a mere contact. Energies count from the surface before the step, with any arriving gas far away. A slab's gap and edges are those of the whole thin slab at its k-points, surface states and underside included, so they aren't the material's own. Those points omit Γ, so they can overstate even the slab's gap, and serve only to compare states. Where a molecule has no bound empty level, its LUMO is a state of its box. The dipole is the whole cell's, and is positive where its positive end is on top. Bader's charges are left out where their basins were doubtful, and on a slab with covalent bonds between like atoms, where their signs can mislead. Hirshfeld's are on another scale, and are usually several times smaller. ", "in_order": [{"state": "the surface before the step", "is": "a minimum", "bonded_neighbours_Å": {"Si48": "Si56 2.34, Si36 2.34, Si33 2.36, Sn49 2.57"}, "hirshfeld_charges_e": {"Si48": 0.0}, "gap_eV": {"r²SCAN+rVV10": 1.63, "HSE06-D3(BJ)": 2.09}, "band_edges_from_the_vacuum_eV": {"r²SCAN+rVV10": {"highest_filled": -7.17, "lowest_empty": -5.54}, "HSE06-D3(BJ)": {"highest_filled": -7.55, "lowest_empty": -5.46}}, "dipole_e_Å": -1.27}, {"state": "the arriving gas", "is": "a molecule of F₂", "lengths_Å": {"F85–F86": 1.4}, "bonded_neighbours_Å": {"F85": "F86 1.40", "F86": "F85 1.40"}, "hirshfeld_charges_e": {"F85": 0.0, "F86": 0.0}, "homo_lumo_gap_eV": {"r²SCAN+rVV10": 4.66, "HSE06-D3(BJ)": 7.13}}, {"state": "the path's start", "is": "a minimum", "energy_eV": -0.17, "lengths_Å": {"F85–F86": 1.4, "Si48–F85": 5.06}, "bonded_neighbours_Å": {"Si48": "Si56 2.34, Si36 2.34, Si33 2.36, Sn49 2.57", "F85": "F86 1.40", "F86": "F85 1.40"}, "hirshfeld_charges_e": {"Si48": 0.0, "F85": 0.02, "F86": 0.02}, "gap_eV": {"r²SCAN+rVV10": 1.42, "HSE06-D3(BJ)": 2.09}, "dipole_e_Å": -1.25}, {"state": "the path's end", "is": "a minimum", "energy_eV": -5.85, "lengths_Å": {"F85–F86": 5.31, "Si48–F85": 3.22}, "bonded_neighbours_Å": {"Si48": "Si56 2.33, Si36 2.35, Si33 2.36, Sn49 2.58", "F85": "Si56 1.74, Si47 1.86", "F86": "Si52 1.62"}, "hirshfeld_charges_e": {"Si48": -0.01, "F85": -0.06, "F86": -0.2}, "gap_eV": {"r²SCAN+rVV10": 1.05, "HSE06-D3(BJ)": 1.47}, "dipole_e_Å": -1.36, "other_bonds_since_the_reactants": "Si47–F85, Si52–F86 and Si56–F85 formed, and Si47–Si56 parted"}]}, "structures": {"about": "Positions in Å of the reacting groups and the atoms that hold them, with the vacuum along +z. The minima and saddles are r²SCAN+rVV10's. The slab is periodic in its plane, so two bonded atoms may be printed a cell apart.", "the path's start": "Si33 -0.09 5.43 12.44; Si36 2.78 2.78 12.30; Si47 -1.39 1.24 13.73; Si48 1.22 3.88 13.65; Sn49 1.59 5.30 15.76; Si52 5.44 2.68 14.99; Si56 0.42 2.08 14.90; F85 -2.24 2.91 17.21; F86 7.38 3.13 17.81", "the path's end": "Si33 -0.10 5.41 12.45; Si36 2.84 2.75 12.33; Si47 -1.59 1.12 13.56; Si48 1.29 3.93 13.64; Sn49 1.67 5.37 15.76; Si52 5.17 2.99 15.44; Si56 0.94 2.21 15.17; F85 -0.77 1.88 15.04; F86 5.54 4.22 16.43"}, "notes_on_the_results": {"doubts": ["By the path's end, Si47–Si56 parted too. The search didn't ask for that, and the energies include it."]}, "run_times": ["r²SCAN+rVV10 relaxation in VASP, with the learned potential PET-MAD choosing the steps, 2 runs (80 atoms): 770 to 853 s each on 16 vCPUs (AMD EPYC).", "r²SCAN+rVV10 single point in VASP, after a rough start in RPBE, 17 runs (80 to 86 atoms): 209 to 553 s each on 32 vCPUs (AMD EPYC, Intel Xeon).", "search for the lowest product with the learned potential PET-MAD and D3(BJ), 3 runs (82 to 86 atoms): 185 to 311 s each on 16 vCPUs (AMD EPYC).", "r²SCAN+rVV10 relaxation of a molecule in VASP, with the learned potential PET-MAD choosing the steps, 3 runs (2 to 5 atoms): 115 to 123 s each on 8 vCPUs (AMD EPYC, Intel Xeon).", "r²SCAN+rVV10 single point of a molecule in VASP, after a rough start in RPBE, 3 runs (2 to 5 atoms): 95 to 146 s each on 8 vCPUs (AMD EPYC, Intel Xeon).", "r²SCAN+rVV10 relaxation in VASP, with the learned potential PET-MAD choosing the steps, 13 runs (81 to 86 atoms): 348 to 2,701 s each on 32 vCPUs (AMD EPYC, Intel Xeon).", "relaxations with the learned potential PET-MAD and D3(BJ) (84 atoms): 419 s on 8 vCPUs (AMD EPYC).", "search for the step's paths with the learned potential PET-MAD and D3(BJ), 2 runs (86 atoms): 940 to 5,400 s each on 16 vCPUs (AMD EPYC).", "starts for a second search with the learned potential PET-MAD and D3(BJ), 2 runs (86 atoms): 266 to 336 s each on 8 vCPUs (AMD EPYC).", "searches for saddles and their ends with a learned potential, and not DFT, 2 runs (86 atoms): 74 to 221 s each on one shared H100.", "first guesses at the step's saddles with the learned potential PET-MAD and D3(BJ) (86 atoms): 216 s on 16 vCPUs (Intel Xeon).", "relaxations with a learned potential, and not DFT (81 atoms): 16 s on one shared H100.", "checks of the proposed structures with the learned potential PET-MAD and D3(BJ) (86 atoms): 54 s on 8 vCPUs (AMD EPYC).", "rev-vdW-DF2 single point of a molecule in VASP, after a rough start in RPBE, 2 runs (2 to 5 atoms): 44 to 82 s each on 8 vCPUs (AMD EPYC).", "RPBE single point of a molecule in VASP, after a rough start in RPBE, 2 runs (2 to 5 atoms): 23 to 48 s each on 8 vCPUs (AMD EPYC, Intel Xeon).", "HSE06-D3(BJ) single point of a molecule in VASP, after a rough start in RPBE, 2 runs (2 to 5 atoms): 30 to 36 s each on 8 vCPUs (AMD EPYC, Intel Xeon).", "rev-vdW-DF2 single point in VASP, after a rough start in RPBE, 5 runs (81 to 86 atoms): 218 to 316 s each on 16 vCPUs (AMD EPYC).", "RPBE single point in VASP, after a rough start in RPBE, 5 runs (81 to 86 atoms): 184 to 271 s each on 16 vCPUs (AMD EPYC).", "HSE06-D3(BJ) single point in VASP, after a rough start in RPBE, 5 runs (81 to 86 atoms): 670 to 1,725 s each on 32 vCPUs (AMD EPYC).", "r²SCAN+rVV10 force constants by finite differences in VASP, 5 runs (81 to 86 atoms): 2,749 to 6,373 s each on 32 vCPUs (AMD EPYC, Intel Xeon).", "r²SCAN+rVV10 force constants by finite differences in VASP, 2 runs (2 to 5 atoms): 323 to 1,328 s each on 8 vCPUs (AMD EPYC, Intel Xeon).", "r²SCAN+rVV10 search for saddles and their ends in VASP, with the learned potential PET-MAD choosing the steps (86 atoms): 17,129 s on 32 vCPUs (AMD EPYC).", "search for open lines to the bond with the learned potential PET-MAD and D3(BJ) (86 atoms): 760 s on 16 vCPUs (AMD EPYC)."]}